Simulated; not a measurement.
{"formula": "Ba2(OH)2BrCl", "space_group": "P3m1", "property": "band gap", "method": {"name": "HSE06, without phonons or spin–orbit coupling, but for the values that name the coupling", "program": "dft", "known_error": "In our tests on crystals other than halides to which it gave 4 to 6 eV, HSE06 missed 14 measured band gaps by 0.4 eV on average, nearly always too narrow, and 28 edges of absorption by as much, either way."}, "values": {"band_gap_eV": 5.88, "gap_type": "direct", "valence_top_at": "Γ", "conduction_bottom_at": "Γ", "least_direct_gap_eV": 5.88, "band_gap_with_spin_orbit_eV": 5.8}, "structure": {"cell": {"a": 4.464, "c": 10.625}, "sites": [["Ba", "1a", 0, 0, 0], ["Ba", "1b", "1/3", "2/3", 0.4833], ["O", "1c", "2/3", "1/3", 0.4206], ["O", "1c", "2/3", "1/3", 0.9371], ["H", "1c", "2/3", "1/3", 0.3296], ["H", "1c", "2/3", "1/3", 0.8461], ["Br", "1a", 0, 0, 0.6849], ["Cl", "1b", "1/3", "2/3", 0.1827]], "relaxed_in": "r²SCAN", "starting_structure": "a calculated one from the Open Quantum Materials Database"}, "ground_state": {"method": "r²SCAN", "program": "dft", "energy_above_hull_meV_per_atom": 13, "band_gap_eV": 5.12, "magnetic_order": "none"}, "notes_on_the_results": {"notes": ["The gap with spin–orbit coupling is HSE06's, less the 0.08 eV that the coupling takes from the gap in r²SCAN on this structure.", "In r²SCAN the coupling makes the gap direct."]}, "run_times": {"this_property": ["HSE06 single point with band energies (8 atoms, 36 k-points, bands at 3 k-points): 18 s on 16 vCPUs (Intel Xeon).", "r²SCAN+SOC single point with band energies (8 atoms, 75 k-points, with a search for the band edges over many further k-points): 29 s on 16 vCPUs (Intel Xeon).", "Together these used 13 vCPU-minutes.", "Of these, the runs added for a study of the band edges with spin–orbit coupling (methods run: r²SCAN+SOC) used 7.7 vCPU-minutes.", "A calculation may also rest on runs that weren't added for it."]}}